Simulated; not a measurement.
{"material": "amorphous Ta₇₅Ba₁₃Ge₁₂ oxide", "family": "optical oxide films and glasses", "design": {"base": "Ta", "second": "Ba", "second_percent": 13, "third": "Ge", "third_percent": 12, "fourth": null, "fourth_percent": 0}, "nominal_atomic_percent": {"Ba": 4.01, "Ge": 3.7, "O": 69.18, "Ta": 23.11}, "method": "One cell of this glass, which learned potentials quenched from the melt and DFT then relaxed. One cell's values scatter about the glass's. Springs kept the hot anions from pairing. So fast a quench leaves more disorder than a real glass has, and the composition may really crystallise or unmix. VASP then calculated the cells in r²SCAN+rVV10 at one k-point, without spin. A learned potential proposes how the ions follow a strain or a field, and directions in which it slides are pinned. That can leave one cell's modulus a fifth too high. The moduli are Voigt's averages, an upper bound. Neighbours are counted within 1.32 times the cation's usual distance to its three nearest anions, and their means are over the cations. The mean bond length averages each kind of bond's median. The formation energy is from the elements' crystals and molecules, with no correction. The electrons' responses are plain r²SCAN's. The spectrum is of independent electrons on a finer mesh, with the empty bands raised by HSE06's shift. Tauc's line is fitted where α is 30,000 to 200,000 per cm, and no gap is given where it ends well below the cells' lowest transitions. The index is at 633 nm, from ε∞ in a finite field, with that spectrum's dispersion.", "check_against_measurements": {"summary": "Against measurements on dense films and bulk glasses of oxides and oxynitrides, this method's mean error, and its root-mean-square error in a change, were: density 1% low and 5% (45 cases); Young's modulus 18% low and 21% (29 cases); index 1% high and 3% (34 cases); dielectric constant κ 3% low and 37% (76 cases); Tauc gap 13% low and 23% (31 cases, and 1 with no value). Over amorphous materials of all sorts, they were 1% high and 2% for 50 bond lengths, and 1% high and 13% for 53 coordination numbers. No formation energy or thermal conductivity was compared.", "properties": {"density": {"bar": "met", "least_change_taken_as_resolved": "12%"}, "Young's modulus": {"bar": "missed, with an error in a change of 21% (23% among films), against a bar of 11% and 64% for predicting no change", "least_change_taken_as_resolved": "26%"}, "refractive index": {"bar": "missed, with an error in a change of 4.1% among films, against a bar of 3.5% and 19% for predicting no change", "least_change_taken_as_resolved": "7%"}, "dielectric constant κ": {"bar": "missed, with an error in a change of 37% (45% among films), against a bar of 15% and 90% for predicting no change", "least_change_taken_as_resolved": "57%"}, "Tauc gap": {"bar": "missed, with an error in a change of 23%, against a bar of 9% and 39% for predicting no change", "least_change_taken_as_resolved": "26%"}, "mean bond length": {"bar": "missed, with an error in a change of 2.7% among films, against a bar of 2% and 22% for predicting no change", "least_change_taken_as_resolved": "4%"}, "mean coordination number": {"bar": "missed, with an error in a change of 13% (15% among films), against a bar of 10% and 69% for predicting no change", "least_change_taken_as_resolved": "17%"}}}, "atoms_in_the_cell": {"Ba": 4, "Ge": 3, "O": 70, "Ta": 24}, "density_g_per_cm3": 6.736, "youngs_modulus_gpa": 71.874, "mean_coordination": 5.581, "mean_bond_length_angstrom": 2.078, "formation_energy_ev_per_atom": -2.967, "static_dielectric_constant": 15.27, "refractive_index": 1.977, "tauc_gap_ev": 4.838, "bulk_modulus_gpa": 57.893, "shear_modulus_gpa": 27.792, "electronic_dielectric_constant": 3.768, "hse06_gap_between_levels_at_gamma_ev": 4.711, "failures": [], "structure_from_the_learned_potential": {"cubic_cell_side_angstrom": 11.629, "positions_angstrom": {"Ba": [[4.849, 3.183, 0.797], [6.226, 7.445, 2.154], [0.019, 2.201, 2.94], [8.819, 9.328, 6.275]], "Ge": [[1.217, 8.583, 7.375], [10.864, 9.715, 9.688], [3.246, 5.009, 3.654]], "O": [[7.505, 2.542, 0.196], [6.418, 1.378, 5.645], [7.64, 1.104, 8.932], [11.236, 0.449, 7.628], [11.245, 5.167, 7.943], [9.602, 10.527, 8.708], [8.06, 7.803, 9.027], [10.437, 9.889, 2.111], [2.607, 5.23, 2.046], [9.268, 0.702, 10.704], [3.487, 2.999, 8.916], [8.068, 10.165, 3.783], [2.19, 4.969, 5.033], [2.018, 1.063, 5.7], [9.257, 6.21, 0.71], [4.051, 10.253, 5.946], [5.161, 7.736, 6.126], [7.165, 10.446, 10.458], [4.352, 10.345, 9.132], [2.786, 0.688, 11.033], [1.002, 10.057, 6.469], [2.436, 5.642, 7.901], [4.292, 0.751, 3.892], [9.501, 0.739, 2.195], [8.74, 2.207, 4.105], [11.16, 4.992, 5.253], [3.177, 4.951, 11.305], [1.176, 4.326, 10.024], [7.946, 9.125, 1.07], [9.489, 6.974, 6.438], [2.016, 10.01, 3.668], [1.304, 3.352, 7.207], [9.163, 3.559, 1.741], [4.891, 5.479, 9.432], [9.764, 6.39, 3.358], [4.87, 9.525, 3.184], [11.374, 1.873, 9.816], [9.806, 2.713, 8.01], [11.056, 2.016, 5.541], [4.56, 6.115, 4.038], [5.458, 1.095, 10.641], [0.415, 6.235, 0.149], [5.043, 1.127, 7.979], [9.971, 4.205, 10.579], [0.355, 7.789, 2.404], [0.573, 0.339, 1.257], [6.402, 10.335, 7.21], [0.071, 4.736, 2.114], [9.89, 8.876, 10.863], [8.682, 0.744, 6.77], [6.733, 4.993, 1.135], [2.469, 0.661, 8.328], [5.468, 7.978, 8.73], [5.931, 4.128, 5.12], [7.536, 5.039, 10.106], [8.686, 4.167, 5.941], [3.907, 3.39, 3.36], [0.103, 8.55, 8.716], [4.025, 2.732, 6.018], [10.888, 8.744, 4.746], [0.917, 7.203, 6.374], [6.594, 5.845, 7.34], [0.292, 10.944, 10.331], [7.345, 0.227, 1.231], [6.389, 2.337, 2.886], [1.171, 2.796, 0.501], [7.425, 6.499, 4.634], [11.352, 11.325, 4.317], [6.663, 7.435, 11.089], [2.883, 8.519, 7.829]], "Ta": [[6.665, 0.527, 7.288], [0.137, 9.456, 3.4], [8.152, 2.053, 2.17], [3.781, 10.564, 4.137], [9.768, 0.901, 8.831], [5.925, 5.999, 5.543], [9.411, 5.779, 5.155], [3.978, 0.422, 9.507], [2.726, 2.182, 7.184], [9.295, 2.379, 5.872], [7.952, 8.758, 10.707], [3.164, 4.778, 9.363], [6.609, 6.449, 9.176], [5.214, 2.43, 4.469], [8.676, 10.52, 2.155], [7.34, 0.709, 10.956], [0.961, 5.321, 6.501], [1.432, 4.721, 0.519], [10.874, 6.375, 1.797], [4.654, 9.028, 7.442], [11.098, 3.807, 9.234], [0.919, 0.922, 11.256], [8.269, 4.647, 0.21], [0.428, 0.151, 5.98]]}}, "structure_relaxed_by_dft": {"cubic_cell_side_angstrom": 11.537, "positions_angstrom": {"Ba": [[4.804, 3.203, 0.76], [6.12, 7.393, 2.081], [11.515, 2.317, 3.027], [8.761, 9.21, 6.267]], "Ge": [[1.196, 8.51, 7.278], [10.796, 9.557, 9.678], [3.224, 4.97, 3.599]], "O": [[7.451, 2.538, 0.166], [6.734, 1.684, 5.716], [7.54, 1.091, 8.895], [11.171, 0.325, 7.664], [11.134, 5.122, 7.847], [9.461, 10.341, 8.775], [8.024, 7.751, 8.917], [10.32, 9.774, 2.024], [2.611, 5.167, 1.984], [9.177, 0.656, 10.673], [3.427, 2.866, 8.903], [8.017, 10.158, 3.831], [2.16, 4.804, 4.957], [1.95, 1.073, 5.583], [9.145, 6.248, 0.644], [3.93, 10.165, 5.968], [5.14, 7.753, 6.098], [7.065, 10.347, 10.385], [4.332, 10.294, 9.112], [2.733, 0.665, 10.986], [0.959, 9.97, 6.363], [2.454, 5.531, 7.758], [4.457, 0.73, 4.023], [9.447, 0.736, 2.125], [8.744, 2.276, 3.978], [11.068, 4.861, 5.13], [3.152, 4.982, 11.175], [1.169, 4.281, 9.909], [7.835, 9.079, 1.069], [9.51, 6.875, 6.363], [2.024, 10.022, 3.576], [1.235, 3.264, 7.166], [9.15, 3.581, 1.661], [4.901, 5.331, 9.31], [9.72, 6.367, 3.273], [4.877, 9.411, 3.258], [11.27, 1.825, 9.771], [9.65, 2.648, 7.988], [10.794, 1.913, 5.609], [4.474, 6.136, 4.0], [5.381, 1.138, 10.555], [0.396, 6.24, 0.042], [4.96, 1.093, 7.844], [9.927, 4.187, 10.51], [0.443, 7.789, 2.316], [0.589, 0.338, 1.387], [6.344, 10.26, 7.151], [0.073, 4.79, 2.032], [9.87, 8.677, 10.871], [8.681, 0.56, 6.823], [6.666, 4.957, 1.13], [2.404, 0.589, 8.212], [5.387, 7.864, 8.705], [5.879, 4.191, 5.068], [7.505, 4.93, 9.966], [8.588, 4.132, 5.907], [3.937, 3.358, 3.322], [0.088, 8.439, 8.628], [4.041, 2.699, 5.99], [10.825, 8.667, 4.651], [0.941, 7.118, 6.266], [6.598, 5.837, 7.242], [0.277, 10.8, 10.355], [7.228, 0.245, 1.259], [6.378, 2.367, 2.859], [1.113, 2.782, 0.488], [7.397, 6.531, 4.562], [11.19, 11.254, 4.25], [6.652, 7.336, 10.984], [2.836, 8.449, 7.825]], "Ta": [[6.645, 0.545, 7.265], [0.145, 9.445, 3.323], [8.112, 2.069, 2.092], [3.776, 10.489, 4.151], [9.702, 0.825, 8.79], [5.88, 6.065, 5.483], [9.34, 5.717, 5.056], [3.899, 0.471, 9.445], [2.69, 2.119, 7.098], [8.982, 2.296, 5.824], [7.933, 8.678, 10.621], [3.151, 4.691, 9.257], [6.591, 6.371, 9.088], [5.252, 2.483, 4.457], [8.584, 10.461, 2.171], [7.244, 0.676, 10.888], [0.933, 5.238, 6.415], [1.389, 4.708, 0.454], [10.803, 6.448, 1.693], [4.606, 9.006, 7.47], [10.983, 3.74, 9.122], [0.872, 0.89, 11.26], [8.22, 4.643, 0.191], [0.344, 0.173, 5.921]]}}, "run_times": ["melt and quench on the learned potential PET-MAD-S 1.6, 6 runs (97 to 104 atoms): 4,329 to 4,687 s each on 4 vCPUs (Intel Xeon).", "r²SCAN+rVV10 relaxation in VASP, 6 runs (97 to 104 atoms): 1,184 to 5,778 s each on 16 vCPUs (AMD EPYC, Intel Xeon).", "r²SCAN response to a field in VASP, 4 runs (97 to 104 atoms): 1,395 to 4,440 s each on 16 vCPUs (AMD EPYC, Intel Xeon).", "r²SCAN response to a field in VASP (again, by damped steps, as the Born charges had missed their sum rule), 2 runs (101 to 104 atoms): 2,124 to 7,135 s each on 16 vCPUs (AMD EPYC, Intel Xeon).", "r²SCAN+rVV10 force constants in VASP, 4 runs (97 to 104 atoms): 925 to 2,345 s each on 16 vCPUs (AMD EPYC, Intel Xeon).", "r²SCAN+rVV10 elastic constants in VASP, 6 runs (97 to 104 atoms): 1,489 to 9,621 s each on 16 vCPUs (AMD EPYC, Intel Xeon).", "HSE06 levels in VASP, 4 runs (97 to 104 atoms): 309 to 709 s each on 16 vCPUs (AMD EPYC).", "r²SCAN optical spectrum in VASP, 4 runs (97 to 104 atoms): 791 to 2,397 s each on 16 vCPUs (AMD EPYC, Intel Xeon)."]}